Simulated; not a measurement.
{"formula": "Cu3VSe4", "space_group": "P-43m", "property": "band gap under pressure", "method": {"name": "r²SCAN, from cells of slightly less and more volume with the shape and atoms relaxed, at 0 K", "program": "dft", "known_error": "In our tests of r²SCAN on nine mostly stiff crystals without moments, the gap's dE/d ln V was on average 1.0 eV from the measured one and its dE/dP 7 meV per GPa, though a soft crystal's error per GPa can be many times that."}, "notes": ["The remaining notes are on the crystal's structure and ground state.", "r²SCAN puts Cu's and Ag's filled d levels too high, so such a compound's gap is typically 0.6 to 1.1 eV too narrow, and can close."], "caution": "Some of these results are doubtful; see the notes after them.", "structure": {"cell": {"a": 5.582}, "sites": [["Cu", "3c", 0, 0.5, 0.5], ["V", "1b", 0.5, 0.5, 0.5], ["Se", "4e", 0.2572, 0.2572, 0.2572]], "relaxed_in": "r²SCAN", "starting_structure": "a calculated one from the Materials Project"}, "values": {"gap_slope_with_pressure_meV_per_GPa": 8.0, "gap_slope_with_log_volume_eV": -0.32, "least_direct_gap_slope_with_log_volume_eV": -0.82, "hydrostatic_bulk_modulus_GPa": 39.6}, "ground_state": {"method": "r²SCAN", "program": "dft", "energy_above_hull_meV_per_atom": 0, "band_gap_eV": 0.99, "magnetic_order": "none"}, "notes_on_the_results": {"notes": ["With 2% less and more volume (steps of 0.02 in ln V), and the shape and atoms relaxed, the pressure changes by +0.82 and −0.76 GPa, which is a bulk modulus of 39.6 GPa.", "The r²SCAN gap changes by +5 meV when squeezed and by −7 meV when stretched, so dE/d ln V is −0.32 eV and dE/dP is 8.0 meV per GPa.", "The least direct gap changes by +15 meV when squeezed and by −18 meV when stretched, so its dE/d ln V is −0.82 eV and its dE/dP is 20.8 meV per GPa.", "A slope of under 1 eV in the volume is within the method's error, so even its sign is unsure."]}, "run_times": {"this_property": ["r²SCAN relaxation in a fixed cell, 3 runs (8 atoms, 256 k-points): from 14 s (1 step) to 32 s (3 steps) on 4 vCPUs (AMD EPYC), summing to 73 s.", "r²SCAN single point with band energies, 3 runs (8 atoms, 128 k-points): from 12 s (bands at 19 k-points) to 14 s (bands at 27 k-points) on 4 vCPUs (AMD EPYC), summing to 40 s.", "Together these used 7.5 vCPU-minutes."]}}